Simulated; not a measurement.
{"formula": "PdAgZn4", "space_group": "Cmmm", "property": "optical response and colour of a metal", "method": {"name": "r²SCAN", "program": "our DFT code", "known_error": "In our tests on 21 metals, its reflectance near 633 nm missed the measured one by 4 percentage points in the median, but by 19 to 28 in copper, TiN and AuAl₂, and in an earlier test by 38 in VN."}, "notes": ["The spectrum is that of independent particles, without local fields or spin–orbit coupling. The free electrons' damping isn't calculated, but taken as 0.1 eV. The transitions between bands are smeared by 0.1 eV, and their lifetimes, which would smooth peaks and dips, are left out.", "A reflectance is a flat surface's at normal incidence, and the colour is that of its mirror reflection in daylight. They and ε are means over polarisations. The film is free-standing and has that mean ε, and the sunlight is AM1.5G. The sphere is far smaller than the wavelength, and a value for a range is a mean over photon energy.", "The lowest plasmon is taken as the first energy at which ε₁ rises through zero with an ε₂ under 2, or under 5 if that zero is sharp. The strongest peak of energy loss can lie far higher. Over 8 eV ε₁ often grazes zero, so the plasmon can be many eV wide, and another zero could have counted. Its energy hasn't been tested against measurement."], "values": {"unscreened_plasma_energy_of_free_electrons_eV": 8.21, "least_unscreened_plasma_energy_over_polarisations_eV": 7.07, "polarisation_of_plasmon_and_onset": "along a", "lowest_plasmon_eV": 11.78, "interband_onset_eV": null, "reflectance_percent": {"450 nm": 50, "550 nm": 71, "633 nm": 77, "650 nm": 78}, "permittivity_at_633_nm": {"ε1": -16, "ε2": 12}, "interband_ε2": {"0.5 eV": 17, "0.75 eV": 18, "1 eV": 18, "1.25 eV": 29, "1.5 eV": 18, "2 eV": 10, "3 eV": 10, "5 eV": 4.8}, "plasmonic_quality_−ε1/ε2_at_633_nm": 1.4, "colour_CIELAB": {"L*": 87, "a*": 1, "b*": 17, "C*": 17}, "sunlight_absorbed_by_an_opaque_piece_percent": 24, "daylight_through_a_10_nm_film_percent": 36, "width_of_hyperbolic_range_eV": 0.0, "absorption_of_a_small_sphere_in_water_um2_per_um3": {"400 to 700 nm": 22, "700 to 1350 nm": 2.4}, "mean_interband_ε2_from_800_to_2500_nm": 20}, "structure": {"cell": {"a": 4.403, "b": 8.952, "c": 4.391}, "sites": [["Pd", "2a", 0, 0, 0], ["Ag", "2c", 0.5, 0, 0.5], ["Zn", "4i", 0, 0.3282, 0], ["Zn", "4j", 0, 0.1674, 0.5]], "relaxed_in": "r²SCAN", "starting_structure": "a calculated one from the Alexandria database"}, "ground_state": {"method": "r²SCAN", "program": "our DFT code", "energy_above_hull_meV_per_atom": 49, "magnetic_order": "none"}, "repeats": [{"of": "a metal's optical spectrum", "report": ["Where the record gives no value, any figure that this repeat has for it isn't a value either.", "Optical spectrum by independent particles, in VASP with r²SCAN, on the structure that r²SCAN relaxed in our DFT code, without local fields or spin–orbit coupling. It takes from our DFT code what the highest bands add to ε₁. The free electrons' damping isn't calculated, but taken as 0.1 eV. VASP smears the transitions by 0.25 eV, against 0.1 in our DFT code, so more of the lowest ones' absorption can show at 0.5 eV.", "The free electrons' plasma energy is 8.20 eV (8.9 along a, 7.1 along b and 8.4 along c). The plasmon is given for light polarised along a, where the crystal conducts best. With the other transitions, the lowest plasmon lies at 11.97 eV, where that polarisation's ε₁ rises through zero and ε₂, with the free electrons' part, is 1.5.", "The transitions between bands give a mean ε₂ of 27 at 0.5 eV, 22 at 1 eV, 10 at 2 eV, 9.8 at 3 eV and 5.1 at 5 eV. Up to 8 eV, it has peaks of 25 at 1.2 eV and 11 at 3.3 eV. For light polarised along a, their ε₂ is already over 1 at 0.3 eV, the lowest energy that is looked at, so no onset is given. A clear window, in which it stays under 1 just above the plasmon, is looked for only where the plasmon lies under 5 eV.", "At 633 nm (1.96 eV) the mean ε is −16 + 11i, so that −ε₁/ε₂ is 1.4, and a flat surface reflects 77%, as a mean over polarisations. By axis it reflects 78% along a, 75% along b and 77% along c, a contrast of 3 points.", "It reflects 52% at 450 nm, 68% at 550 nm and 78% at 650 nm, with a dip to 49% at 411 nm. In daylight that is a lightness L* of 86, with a* = 1 (red is positive and green negative) and b* = 14 (yellow is positive and blue negative), for a chroma of 14.", "An opaque piece absorbs 24% of sunlight (AM1.5G), and a free film 10 nm thick, with its ε averaged over directions, would pass 34% of daylight.", "A sphere of it in water, far smaller than the wavelength, has a cross-section for absorption, in μm² for each μm³, of 22 from 400 to 700 nm and 2.4 from 700 to 1350 nm, as means over photon energy. It has no strong, clear peak between 0.5 and 5 eV, but rises to 104 by 5 eV. The sphere's plasmon needs ε₁ near −3.5 and a small ε₂.", "From 800 to 2500 nm the transitions between bands give a mean ε₂ of 22. Within that range their ε₂ is 27 at 0.5 eV, 19 at 0.75 eV, 22 at 1 eV, 25 at 1.25 eV and 18 at 1.5 eV.", "From 3.10 eV to 3.22 eV, ε₁ is negative for one polarisation and positive for another. But to count as hyperbolic it has to be larger in size than ε₂ in both, and no such range is 0.05 eV wide. Within that stretch it comes nearest at 3.16 eV, where ε is −4.2 + 11i along a, 0.11 + 11i along b and −4.1 + 10i along c.", "These values are from the mean of the spectra on several k-meshes, whose plasma energies are 8.1, 8.1 and 8.4 eV."]}], "notes_on_the_results": {"notes": ["The free electrons' plasma energy is 8.21 eV (8.7 along a, 7.1 along b and 8.7 along c). The plasmon is given for light polarised along a, where the crystal conducts best. With the transitions between bands, the lowest plasmon lies at 11.78 eV, where that polarisation's ε₁ rises through zero and ε₂, with the free electrons' part, is 1.6.", "Up to 8 eV, the mean ε₂ of the transitions between bands has local peaks of 29 at 1.3 eV and 11 at 3.5 eV. For light polarised along a, the ε₂ of the transitions between bands is already over 1 at 0.3 eV, the lowest energy that is looked at, so no onset is given. A clear window, in which it stays under 1 just above the plasmon, is looked for only where the plasmon lies under 5 eV.", "At 633 nm, depending on the polarisation, it reflects 76% along a, 79% along b and 77% along c, a contrast of 2 points by the unrounded values.", "The absorption of a small sphere of it in water has no strong, clear peak between 0.5 and 5 eV, but rises to 109 μm² per μm³ by 5 eV. The sphere's plasmon needs ε₁ near −3.5 and a small ε₂.", "From 1.06 eV to 1.15 eV, ε₁ is negative for one polarisation and positive for another. But to count as hyperbolic it has to be larger in size than ε₂ in both, and no such range is 0.05 eV wide. Within that stretch it comes nearest at 1.10 eV, where ε is −52 + 21i along a, 1.8 + 45i along b and −55 + 17i along c."]}, "run_times": {"this_property": ["Our DFT code, r²SCAN single point with independent-particle optics (6 atoms, 720 k-points, 360-point k-mesh for the optics, 77 bands, k·p interpolation between the k-points): 47 s on 4 vCPUs (AMD EPYC)."]}}